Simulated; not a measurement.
{"series": "Guests making the same hops into vacancies of amorphous Ti₄₂Si₈N₅₀, in which only the guest changes", "guest": "Zr", "host": "amorphous Ti₄₂Si₈N₅₀", "what": "One Zr atom on a site of Ti, hopping into a vacancy of that site's element beside it. A real glass needn't diffuse by vacancies, which can close up, above all when it's warm.", "method": "Plane-wave PAW DFT in our DFT code, in neutral cells at the host's own lattice, with a Gaussian smearing of 0.1 eV and no vibrational terms. r²SCAN relaxed the atoms to about 0.025 eV/Å, and ran climbing-image elastic bands to 0.06, at the one k-point (¼, ¼, ¼) and without the program's default test that a top has only one unstable direction. Its energies are single points with a search for lower electronic states, on a shifted 2×2×2 mesh, with a smooth cutoff centred on 510 eV, and are extrapolated to no smearing. PBEsol and RPBE have the same structures, scaled to the host's volume in that functional, with no relaxation or search of their own, so a very low barrier can come out negative. They start from r²SCAN's state, or for a foreign guest from V to Ni afresh, with a moment on it.", "search": "The learned potential PET-MAD-S 1.6 tried 24 random vacancies, each with up to three of its nearest like atoms. 20 stayed open at both ends of a hop with a barrier, and each took its easiest such hop. r²SCAN ran 12 of them for the host's own atom, and these are among those that it confirmed. So they aren't a fair sample of all its sites, and probably favour that atom over a guest. A guest starts from that atom's band. The potential also relaxed three bowed paths for it, and r²SCAN ran the lowest that went another way, if that was about as low. Other neighbours' hops, and the vacancy's way back round the guest, weren't tried.", "definitions": "The substitution energy is that of exchanging a host atom for the guest, with both elements as reservoirs. It and the binding count from any lower state to which the host relaxed once its atom was put back (host_settled_by_eV). A vacancy's formation energy is against its own element too. The binding is positive where the guest makes the vacancy cheaper to form. The barrier is the path's top over its start. The activation over the host's own atom is the guest's barrier, less that atom's on the same hop and less the binding. An element's reference is its crystal, relaxed in each functional: hexagonal close-packed Zr; hexagonal close-packed Ti. A rate is (kT/h) exp(−barrier/kT), with that prefactor assumed, for a guest that is already at the start. It ignores the hop back, and so is no rate of diffusion. Neighbours lie within 0.45 Å of the sum of the two covalent radii. Charges and volumes are Bader's, and are null where the program warned of unstable basins at or beside the guest, and for Be, whose charges proved erratic. Moments are Hirshfeld's, and in a host that is otherwise no magnet a small one on the cell alone may be an artefact. atoms_near lists those within 3.6 Å of the guest, by their x, y and z from it in Å. band is at the one k-point, and gives each image's distance of the guest from its start in Å, and its energy in eV. Of the other bands, an unfinished one was usually stopped as too high, so its top is no saddle, and one to no well ends under 0.05 eV below its top. band's_warnings are the program's own codes. estimated_change_at_a_relaxed_volume_eV comes from the pressures and the bulk modulus, and isn't included in any value.", "lab_check": "This sort of host hasn't been checked. In metallic glasses, changes between guests in the main method's mean activation over the host's own atom missed those in measured activation energies of diffusion by 105% of their size.", "known_errors": "Sites differ, and one guest's barriers in one host scatter by a median 60% of their mean. A missed path leaves a barrier too high. Twice as many bowed paths from another seed moved 48 barriers by a mean of 0.000 eV (0.0% of their mean size). Going from the one k-point to the mesh moved 1309 barriers of voids and vacancies by a mean of 0.05 eV (5% of their mean size), and a 3×3×3 mesh then moved 16 voids' barriers by a mean of 0.02 eV (1% of their mean size). VASP's r²SCAN, on the same structures, differed from 23 barriers by a mean of 0.005 eV (0.5% of their mean size). The test of a top's order left 13 voids' barriers unchanged, 12 of them in metallic glasses. Three more, in trial cells of nitrides, gave no comparison, as the repeat found a lower start. No larger cell was tried.", "the_host": {"cells": "3 periodic cells with no surface, chosen from four or five for a low energy and no strong Bragg peak, though so small a cell can be partly ordered or demixed. Learned potentials quenched them from the melt (NEP89, under 1 GPa, at about 100 and 400 K/ps; PET-MAD-S 1.6 at about 200 K/ps), with springs to keep hot anions from pairing. The learned PET-MAD-S 1.6 annealed each briefly and kept whichever of 560 or more local disturbances, swaps of unlike atoms among them, lowered it, and r²SCAN relaxed it to about zero stress. Such a glass can still settle further, and a deposited film can be more porous, less pure or crystalline.", "atoms_in_a_cell": {"N": 60, "Si": 10, "Ti": 50}, "in_r²SCAN_without_spin": {"density_g_cm3": 4.37, "one_cell's_rough_bulk_modulus_GPa": 180, "states_at_the_Fermi_level_per_eV_and_atom": 0.34, "mean_Bader_charges_e": {"N": -1.82, "Si": 1.97, "Ti": 1.79}}}, "over_the_hops": {"on_Ti_sites": {"substitution_energy_eV": {"count": 4, "mean": {"r²SCAN": 0.09, "PBEsol": 0.06, "RPBE": 0.1}, "r²SCAN's_range": [-0.46, 0.76], "r²SCAN's_standard_error": 0.26, "methods'_agreement_beyond_0.05_eV": {"on_each_member's_sign": {"agree": 4, "disagree": 0}, "on_each_pair's_order": {"agree": 6, "disagree": 0}}}, "binding_to_the_vacancy_eV": {"count": 4, "mean": {"r²SCAN": 0.01, "PBEsol": -0.03, "RPBE": 0.02}, "r²SCAN's_range": [-0.23, 0.19], "r²SCAN's_standard_error": 0.1, "methods'_agreement_beyond_0.05_eV": {"on_each_member's_sign": {"agree": 2, "disagree": 0, "too_close_to_tell": 2}, "on_each_pair's_order": {"agree": 4, "disagree": 0, "too_close_to_tell": 2}}}, "barrier_eV": {"count": 4, "mean": {"r²SCAN": 0.8, "PBEsol": 0.79, "RPBE": 0.73}, "r²SCAN's_range": [0.48, 1.12], "r²SCAN's_standard_error": 0.16, "methods'_agreement_beyond_0.05_eV": {"on_each_member's_sign": {"agree": 4, "disagree": 0}, "on_each_pair's_order": {"agree": 5, "disagree": 1}}}, "activation_over_the_host's_own_atom_eV": {"count": 4, "mean": {"r²SCAN": -0.25, "PBEsol": -0.22, "RPBE": -0.23}, "r²SCAN's_range": [-0.53, 0.19], "r²SCAN's_standard_error": 0.17, "methods'_agreement_beyond_0.05_eV": {"on_each_member's_sign": {"agree": 4, "disagree": 0}, "on_each_pair's_order": {"agree": 5, "disagree": 1}}}}}, "hops": [{"hop": 1, "cell": 1, "between_sites_of": "Ti", "barrier_eV": {"r²SCAN": 1.01, "PBEsol": 0.94, "RPBE": 1.01}, "end_over_start_eV": {"r²SCAN": -0.9, "PBEsol": -0.81, "RPBE": -0.9}, "substitution_energy_eV": {"r²SCAN": 0.23, "PBEsol": 0.21, "RPBE": 0.18}, "binding_to_the_vacancy_eV": {"r²SCAN": 0.15, "PBEsol": 0.14, "RPBE": 0.12}, "activation_over_the_host's_own_atom_eV": {"r²SCAN": -0.53, "PBEsol": -0.62, "RPBE": -0.36}, "barrier_of_the_host's_own_atom_eV": {"r²SCAN": 1.4, "PBEsol": 1.41, "RPBE": 1.25}, "vacancy's_formation_energy_with_no_guest_eV": {"r²SCAN": 3.11, "PBEsol": 3.57, "RPBE": 2.77}, "log10_of_the_hop's_rate_per_s": {"100 °C": {"r²SCAN": -0.8, "PBEsol": 0.2, "RPBE": -0.7, "spread": 1.0}, "400 °C": {"r²SCAN": 5.6, "PBEsol": 6.1, "RPBE": 5.6, "spread": 0.5}}, "in_r²SCAN": {"with_no_vacancy": {"distance_from_the_site_Å": 0.1, "neighbours": {"N": {"count": 6, "shortest_Å": 2.06, "mean_Å": 2.29}, "Si": {"count": 2, "shortest_Å": 2.92, "mean_Å": 2.94}, "Ti": {"count": 10, "shortest_Å": 2.89, "mean_Å": 3.28}}, "charge_e": 2.08, "volume_Å³": 11.6, "moment_μB": 0.0, "cell's_moment_μB": 0.8}, "at_the_start": {"neighbours": {"N": {"count": 5, "shortest_Å": 2.07, "mean_Å": 2.21}, "Si": {"count": 2, "shortest_Å": 2.98, "mean_Å": 3.06}, "Ti": {"count": 8, "shortest_Å": 2.97, "mean_Å": 3.19}}, "charge_e": 2.15, "volume_Å³": 11.9, "moment_μB": 0.0, "cell's_moment_μB": 1.0, "atoms_near": "N -0.92 0.21 -1.84; N 1.86 -0.94 0.16; N -1.31 -1.27 1.02; N 0.36 1.64 1.44; N 1.52 1.80 -1.11; Ti 2.62 0.18 -1.38; Si 1.52 2.51 0.48; Ti -0.01 1.85 -2.44; N -1.49 2.69 -0.16; Ti 1.47 -2.58 -0.89; Ti -1.19 -0.05 2.89; Si -1.18 2.51 1.50; Ti -3.05 -0.84 0.25; N 1.64 -1.21 -2.48; Ti -1.15 -3.00 -0.14; Ti -0.30 -1.29 -3.01; N -2.46 1.35 1.82; Ti 3.30 -0.39 1.31"}, "at_the_top": {"neighbours": {"N": {"count": 5, "shortest_Å": 1.99, "mean_Å": 2.32}, "Ti": {"count": 8, "shortest_Å": 2.84, "mean_Å": 3.32}}, "charge_e": 2.13, "volume_Å³": 13.1, "moment_μB": 0.1, "cell's_moment_μB": 0.1, "atoms_near": "N -1.61 -1.14 -0.19; N 1.85 -0.54 -0.71; N 0.32 2.11 0.61; N -0.42 -1.06 2.42; N -0.89 0.78 -2.41; Ti -1.33 0.78 2.39; Ti 1.30 -2.17 -1.83; N 2.36 -0.23 2.28; N -2.43 1.94 1.06; Ti 3.27 0.15 0.45; Ti -1.33 -2.88 -1.06; Si 1.53 2.96 -0.30; Si -1.15 3.06 0.76; Ti 2.50 0.67 -2.20; Ti -2.25 -1.94 1.78; Ti -3.25 -0.72 -1.01; N 1.68 2.43 -1.93; Ti 1.64 1.97 2.48"}, "moving_most_across_the_top": "the guest", "at_the_end": {"neighbours": {"N": {"count": 4, "shortest_Å": 2.09, "mean_Å": 2.14}, "Si": {"count": 1, "shortest_Å": 2.71, "mean_Å": 2.71}, "Ti": {"count": 9, "shortest_Å": 2.85, "mean_Å": 3.1}}, "charge_e": 1.86, "volume_Å³": 12.3, "moment_μB": 0.0}, "jump_Å": 2.35, "neighbours_left_behind": 9, "other_atoms_that_moved_over_1_Å": [], "band": [[0.0, 0.0], [0.1, 0.04], [0.3, 0.24], [1.0, 1.08], [1.8, -0.1], [2.2, -0.7], [2.4, -0.83]], "moved_with_spin": false, "rise_in_the_cell's_pressure_from_start_to_top_GPa": -0.13, "estimated_change_at_a_relaxed_volume_eV": {"barrier": 0.0}}}, {"hop": 2, "cell": 1, "between_sites_of": "Ti", "barrier_eV": {"r²SCAN": 0.59, "PBEsol": 0.63, "RPBE": 0.56}, "end_over_start_eV": {"r²SCAN": -1.78, "PBEsol": -1.9, "RPBE": -1.69}, "substitution_energy_eV": {"r²SCAN": 0.76, "PBEsol": 0.74, "RPBE": 0.71}, "binding_to_the_vacancy_eV": {"r²SCAN": -0.07, "PBEsol": -0.04, "RPBE": 0.01}, "activation_over_the_host's_own_atom_eV": {"r²SCAN": -0.51, "PBEsol": -0.49, "RPBE": -0.47}, "barrier_of_the_host's_own_atom_eV": {"r²SCAN": 1.17, "PBEsol": 1.16, "RPBE": 1.02}, "log10_of_the_hop's_rate_per_s": {"100 °C": {"r²SCAN": 4.9, "PBEsol": 4.4, "RPBE": 5.3, "spread": 0.9}, "400 °C": {"r²SCAN": 8.7, "PBEsol": 8.4, "RPBE": 9.0, "spread": 0.6}}, "in_r²SCAN": {"with_no_vacancy": {"distance_from_the_site_Å": 0.3, "neighbours": {"N": {"count": 6, "shortest_Å": 2.1, "mean_Å": 2.29}, "Si": {"count": 1, "shortest_Å": 2.73, "mean_Å": 2.73}, "Ti": {"count": 9, "shortest_Å": 2.58, "mean_Å": 3.13}}, "charge_e": 1.9, "volume_Å³": 11.6, "moment_μB": 0.0}, "at_the_start": {"neighbours": {"N": {"count": 5, "shortest_Å": 1.96, "mean_Å": 2.25}, "Si": {"count": 1, "shortest_Å": 2.68, "mean_Å": 2.68}, "Ti": {"count": 9, "shortest_Å": 2.65, "mean_Å": 3.24}}, "charge_e": 2.08, "volume_Å³": 11.6, "moment_μB": 0.0, "atoms_near": "N -0.49 0.86 -1.68; N -1.63 0.79 0.98; N -0.20 -2.10 -0.09; N 1.83 0.37 1.17; Ti 1.43 -1.79 1.34; Si 2.64 -0.26 -0.33; Ti -1.40 2.40 -0.70; N 0.30 2.84 0.47; N -0.23 -1.57 2.47; Ti -1.85 -0.51 2.53; Ti -1.82 -2.37 -1.11; Ti -0.83 2.30 2.12; Ti 1.98 2.24 1.51; Ti -2.06 0.19 -2.66; Ti 0.46 1.41 -3.22"}, "at_the_top": {"neighbours": {"N": {"count": 5, "shortest_Å": 1.99, "mean_Å": 2.28}, "Si": {"count": 1, "shortest_Å": 2.58, "mean_Å": 2.58}, "Ti": {"count": 10, "shortest_Å": 2.8, "mean_Å": 3.39}}, "charge_e": 2.08, "volume_Å³": 12.3, "moment_μB": 0.0, "atoms_near": "N -0.51 1.65 -1.00; N -0.57 -1.82 0.86; N 1.32 0.68 1.74; N -1.63 1.02 1.56; N -1.32 -0.98 -1.92; Si 2.53 0.10 0.50; Ti 1.12 -1.32 2.20; Ti -2.17 -2.02 -0.22; Ti -1.59 2.66 0.23; Ti -2.13 0.93 -2.06; N 1.57 0.05 -2.90; Ti 0.33 1.98 -2.66; N 1.34 -2.81 -1.36; N 0.15 3.34 1.26; Ti 0.32 -3.55 0.36"}, "moving_most_across_the_top": "the guest", "at_the_end": {"neighbours": {"N": {"count": 5, "shortest_Å": 2.14, "mean_Å": 2.22}, "Si": {"count": 1, "shortest_Å": 2.64, "mean_Å": 2.64}, "Ti": {"count": 10, "shortest_Å": 2.88, "mean_Å": 3.05}}, "charge_e": 1.81, "volume_Å³": 11.8, "moment_μB": 0.0}, "jump_Å": 2.07, "neighbours_left_behind": 8, "other_atoms_that_moved_over_1_Å": ["Si 1.0"], "band": [[0.0, 0.0], [0.2, 0.22], [0.8, 0.52], [1.6, -0.34], [2.0, -1.03], [2.1, -1.38], [2.2, -1.55], [2.1, -1.65], [2.1, -1.71], [2.1, -1.81]], "moved_with_spin": false, "rise_in_the_cell's_pressure_from_start_to_top_GPa": 0.04, "estimated_change_at_a_relaxed_volume_eV": {"barrier": 0.0}}}, {"hop": 3, "cell": 2, "between_sites_of": "Ti", "barrier_eV": {"r²SCAN": 0.48, "PBEsol": 0.51, "RPBE": 0.51}, "end_over_start_eV": {"r²SCAN": -0.94, "PBEsol": -0.88, "RPBE": -0.91}, "substitution_energy_eV": {"r²SCAN": -0.18, "PBEsol": -0.25, "RPBE": -0.07}, "binding_to_the_vacancy_eV": {"r²SCAN": -0.23, "PBEsol": -0.24, "RPBE": -0.11}, "activation_over_the_host's_own_atom_eV": {"r²SCAN": -0.16, "PBEsol": -0.14, "RPBE": -0.21}, "barrier_of_the_host's_own_atom_eV": {"r²SCAN": 0.87, "PBEsol": 0.89, "RPBE": 0.82}, "vacancy's_formation_energy_with_no_guest_eV": {"r²SCAN": 3.94, "PBEsol": 4.28, "RPBE": 3.41}, "log10_of_the_hop's_rate_per_s": {"100 °C": {"r²SCAN": 6.4, "PBEsol": 6.0, "RPBE": 6.1, "spread": 0.4}, "400 °C": {"r²SCAN": 9.6, "PBEsol": 9.3, "RPBE": 9.4, "spread": 0.3}}, "in_r²SCAN": {"with_no_vacancy": {"distance_from_the_site_Å": 0.5, "neighbours": {"N": {"count": 7, "shortest_Å": 2.16, "mean_Å": 2.3}, "Ti": {"count": 11, "shortest_Å": 2.75, "mean_Å": 3.23}}, "charge_e": 2.26, "volume_Å³": 10.8, "moment_μB": 0.0}, "at_the_start": {"neighbours": {"N": {"count": 6, "shortest_Å": 2.03, "mean_Å": 2.25}, "Ti": {"count": 8, "shortest_Å": 2.79, "mean_Å": 3.15}}, "charge_e": 2.25, "volume_Å³": 11.3, "moment_μB": 0.0, "cell's_moment_μB": 0.4, "atoms_near": "N 0.73 -0.78 1.72; N -1.86 -0.85 -0.64; N 0.85 -0.95 -1.76; N -0.88 1.32 1.54; N 1.82 1.34 0.29; N -0.07 2.35 -1.22; Ti 0.36 2.67 0.70; Ti 2.46 -0.13 1.60; Ti 2.63 0.45 -1.30; Ti -0.84 -1.31 -2.60; Ti -0.65 0.01 3.06; Ti -2.84 0.91 1.37; N 3.20 -1.03 -0.07; N -2.95 1.85 -0.39; Ti -3.10 0.30 -1.63; Ti -2.27 -2.68 -0.41; N -1.68 0.42 -3.11"}, "at_the_top": {"neighbours": {"N": {"count": 6, "shortest_Å": 2.02, "mean_Å": 2.33}, "Ti": {"count": 9, "shortest_Å": 3.01, "mean_Å": 3.26}}, "charge_e": 2.26, "volume_Å³": 12.2, "moment_μB": 0.0, "cell's_moment_μB": 0.5}, "moving_most_across_the_top": "the guest", "at_the_end": {"neighbours": {"N": {"count": 6, "shortest_Å": 2.02, "mean_Å": 2.24}, "Ti": {"count": 9, "shortest_Å": 2.97, "mean_Å": 3.34}}, "charge_e": 2.31, "volume_Å³": 11.4, "moment_μB": 0.0, "cell's_moment_μB": 0.7}, "jump_Å": 2.58, "neighbours_left_behind": 8, "other_atoms_that_moved_over_1_Å": [], "band": [[0.0, 0.0], [0.2, 0.07], [0.5, 0.28], [0.9, 0.53], [1.3, 0.47], [1.6, 0.35], [1.9, 0.08], [2.5, -0.74], [2.6, -0.85]], "moved_with_spin": false, "rise_in_the_cell's_pressure_from_start_to_top_GPa": -0.23, "estimated_change_at_a_relaxed_volume_eV": {"barrier": 0.0}}}, {"hop": 4, "cell": 3, "between_sites_of": "Ti", "doubts": ["Some of these results are doubtful; see the notes after them."], "barrier_eV": {"r²SCAN": 1.12, "PBEsol": 1.08, "RPBE": 0.86}, "end_over_start_eV": {"r²SCAN": -0.59, "PBEsol": -0.72, "RPBE": -0.74}, "substitution_energy_eV": {"r²SCAN": -0.46, "PBEsol": -0.47, "RPBE": -0.41}, "binding_to_the_vacancy_eV": {"r²SCAN": 0.19, "PBEsol": 0.02, "RPBE": 0.05}, "activation_over_the_host's_own_atom_eV": {"r²SCAN": 0.19, "PBEsol": 0.36, "RPBE": 0.13}, "barrier_of_the_host's_own_atom_eV": {"r²SCAN": 0.74, "PBEsol": 0.69, "RPBE": 0.67}, "vacancy's_formation_energy_with_no_guest_eV": {"r²SCAN": 3.92, "PBEsol": 4.15, "RPBE": 3.42}, "log10_of_the_hop's_rate_per_s": {"100 °C": {"r²SCAN": -2.2, "PBEsol": -1.7, "RPBE": 1.3, "spread": 3.5}, "400 °C": {"r²SCAN": 4.8, "PBEsol": 5.1, "RPBE": 6.7, "spread": 1.9}}, "in_r²SCAN": {"with_no_vacancy": {"distance_from_the_site_Å": 0.1, "neighbours": {"N": {"count": 4, "shortest_Å": 2.18, "mean_Å": 2.31}, "Si": {"count": 3, "shortest_Å": 2.71, "mean_Å": 2.95}, "Ti": {"count": 8, "shortest_Å": 3.09, "mean_Å": 3.22}}, "charge_e": 1.81, "volume_Å³": 13.7, "moment_μB": 0.0}, "at_the_start": {"neighbours": {"N": {"count": 5, "shortest_Å": 2.0, "mean_Å": 2.34}, "Si": {"count": 2, "shortest_Å": 2.91, "mean_Å": 3.07}, "Ti": {"count": 6, "shortest_Å": 2.99, "mean_Å": 3.35}}, "charge_e": 2.17, "volume_Å³": 13.3, "moment_μB": 0.0, "atoms_near": "N 0.37 -1.96 0.03; N 1.28 1.68 0.66; N -0.65 0.67 2.01; N -1.97 -0.64 -1.15; N 2.60 -0.44 -1.19; Si -0.71 2.13 -1.85; Ti -0.71 2.57 1.35; Ti 2.42 -2.08 0.17; Si -2.86 -1.54 -0.01; Ti 3.11 0.95 0.24; Ti 1.34 3.04 -0.70; N -2.84 -1.04 1.64; Si 0.26 -3.37 -0.90; Ti -2.57 0.72 2.34"}, "at_the_top": {"neighbours": {"N": {"count": 4, "shortest_Å": 1.97, "mean_Å": 2.17}, "Si": {"count": 1, "shortest_Å": 2.73, "mean_Å": 2.73}, "Ti": {"count": 5, "shortest_Å": 2.92, "mean_Å": 3.37}}, "charge_e": 2.27, "volume_Å³": 14.0, "moment_μB": 0.0, "atoms_near": "N 1.18 -1.29 -0.91; N -0.02 1.43 1.43; N -2.04 -0.30 0.48; N -1.34 0.02 -2.18; Si -2.34 -0.85 -1.13; N -0.37 -1.45 2.50; Ti -2.05 1.51 1.43; N 1.81 2.33 -0.33; Ti -0.05 3.17 0.42; Si 0.95 -2.67 -1.88; Ti -2.22 -1.84 1.90; Ti 3.16 -1.32 -0.77; N -2.16 -2.59 -1.10"}, "moving_most_across_the_top": "the guest", "at_the_end": {"neighbours": {"N": {"count": 4, "shortest_Å": 2.05, "mean_Å": 2.06}, "Si": {"count": 1, "shortest_Å": 3.24, "mean_Å": 3.24}, "Ti": {"count": 8, "shortest_Å": 3.06, "mean_Å": 3.43}}, "charge_e": 2.29, "volume_Å³": 13.3, "moment_μB": 0.0}, "jump_Å": 2.34, "neighbours_left_behind": 7, "other_atoms_that_moved_over_1_Å": [], "band": [[0.0, 0.0], [0.2, 0.06], [0.5, 0.07], [0.5, 0.13], [0.5, 0.24], [0.6, 0.19], [0.8, 0.54], [1.4, 1.12], [2.1, -0.25], [2.3, -0.62], [2.3, -0.67]], "moved_with_spin": false, "rise_in_the_cell's_pressure_from_start_to_top_GPa": 1.26, "estimated_change_at_a_relaxed_volume_eV": {"barrier": -0.08}}, "notes_on_the_results": {"doubts": ["For the host's own atom: The motion across the top is chiefly that of other atoms, so the barrier of the hopping atom's own step may differ."]}}], "run_times": ["r²SCAN relaxations and elastic bands in our DFT code, for a hop into a vacancy, 4 runs (119 atoms): 31 to 42 s each on one H200.", "searches for lower electronic states, and single points in r²SCAN, PBEsol and RPBE, in our DFT code, 6 runs (119 to 120 atoms): 40 to 140 s each on one H200.", "a search for paths on the learned potential PET-MAD-S 1.6, 4 runs (119 atoms): 432 to 667 s each on 4 vCPUs (AMD EPYC, Intel Xeon).", "r²SCAN relaxations and elastic bands in our DFT code, for a hop into a vacancy, 4 runs (119 atoms): 25 to 48 s each on one H100.", "searches for lower electronic states, and single points in r²SCAN, PBEsol and RPBE, in our DFT code, 9 runs (119 to 120 atoms): 34 to 155 s each on one H100.", "r²SCAN relaxations in our DFT code, of a guest on the host's site, 4 runs (120 atoms): 142 to 535 s each on 8 vCPUs (AMD EPYC 9755, Intel Xeon).", "r²SCAN relaxation of an element's crystal in our DFT code, 2 runs (2 atoms): 12 s each on 8 vCPUs (AMD EPYC).", "PBEsol relaxation of an element's crystal in our DFT code, 2 runs (2 atoms): 8 s each on 8 vCPUs (AMD EPYC).", "RPBE relaxation of an element's crystal in our DFT code, 2 runs (2 atoms): 8 to 9 s each on 8 vCPUs (AMD EPYC)."]}